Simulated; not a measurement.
{"formula": "Zr3Au2Zn4", "space_group": "C2/m", "property": "magnetic moments under pressure", "method": {"name": "r²SCAN, from cells of slightly less and more volume with the shape and atoms relaxed, at 0 K", "program": "dft", "known_error": "In our tests of r²SCAN on three strongly magnetic metals, the net moment's fall with pressure was within 12% of the measured one in two of them, but three times too small in YFe₂, and in 29 crystals whose d ln m/d ln V was 1 or more, another meta-GGA found no magnetic order in half, and typically differed by a factor of two in the rest."}, "notes": ["The values leave out spin–orbit coupling."], "caution": "The crystal's structure or ground state is in some doubt; see the notes after the results.", "structure": {"cell": {"a": 9.799, "b": 4.491, "c": 8.349, "beta": 121.63}, "sites": [["Zr", "2a", 0, 0, 0], ["Zr", "4i", 0.335, 0, 0.3321], ["Au", "4i", 0.3878, 0, 0.7235], ["Zn", "4i", 0.0619, 0, 0.399], ["Zn", "4i", 0.2823, 0, 0.9545]], "relaxed_in": "r²SCAN", "starting_structure": "a calculated one from the Alexandria database"}, "values": {"log_moment_slope_with_log_volume": 7.22, "hydrostatic_bulk_modulus_GPa": 118}, "ground_state": {"method": "r²SCAN", "program": "dft", "energy_above_hull_meV_per_atom": 29, "magnetic_order": "ferrimagnetic", "kind_of_order_is_decided_in_this_method": false}, "notes_on_the_results": {"notes": ["With 2% less and more volume (steps of 0.02 in ln V), and the shape and atoms relaxed, in the same magnetic order, the pressure changes by +2.45 and −2.25 GPa, which is a bulk modulus of 118 GPa. Each 1% of volume changes a by 0.33%, b by 0.21% and c by 0.28%, and the angles too.", "The integral of the spin density's size, which is 0.08 μB per atom, changes by −16.32% when squeezed and by +12.56% when stretched, so d ln m/d ln V is 7.22.", "The remaining notes are on the crystal's structure and ground state.", "The magnetic order is undecided, since the lowest states are too close to rank with confidence. DFT often gives a metal weak moments that the real one lacks, so this one's may not be real."]}, "run_times": {"this_property": ["r²SCAN relaxation in a fixed cell, 7 runs (9 atoms, 648 k-points, spin-polarised): from 32 s (2 steps) to 68 s (3 steps) on 16 vCPUs (AMD EPYC), summing to 6.4 min."]}}